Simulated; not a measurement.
{"formula": "CuNi2TeO6", "space_group": "P1", "property": "lattice thermal conductivity", "of": {"temperature_K": 600}, "method": {"name": "the phonons' Boltzmann equation with three-phonon, four-phonon and isotope scattering but none by spins, and wave-like tunnelling between branches, on forces from r²SCAN+U", "program": "The DFT code, phono3py 4.13 and FourPhonon 1.3, with our own scripts for the force constants", "known_error": "In our test of r²SCAN near 300 K on 44 crystals that are bonded in three dimensions, it lay typically 13% above single crystals' measured values and 50% above polycrystals', and one in ten was off by a factor of 2. None of those was a metal or a magnet, or held hydrogen."}, "notes": ["The crystal is taken as perfectly ordered, and any mixing of its elements on one kind of site, as in a solid solution, would usually lower the conductivity, and greatly if their masses differ widely.", "The conductivity is a mean over directions, for the perfect lattice as it is at 0 K, whether or not that survives to this temperature.", "The force constants were fitted to the forces in 296 randomly displaced supercells, with Born charges found by perturbation theory with PBEsol+U, on the crystal as relaxed in that, with a U of 7 eV on Cu and 6.2 eV on Ni.", "The forces are those of the ferrimagnetic state that was calculated, at 0 K. Heat that the spins carry is left out, and so is their scattering of phonons. That scattering would lower the lattice's part, above all where the spins are disordered. In our test at 300 K, MnF₂, MnO and MnTe, and NiO and Fe₂O₃ with a U, came out at 0.7 to 1.4 times their measured conductivities, but Cr₂O₃ at 3.4 times.", "The strongest bonds set the cubic forces' share, which says little of a loosely held atom.", "The carriers' medians are weighted by the heat that each mode carries, and that of the free path needn't be the product of the other two. These medians follow whichever modes still carry the heat, so more scattering can raise them.", "Branches are counted from the lowest at each wavevector.", "The phonons' mesh has 891 wavevectors, and a listed mode's share of the heat is that of all its equivalent wavevectors together. The modes nearest Γ also stand for the longer waves that the mesh misses, so their shares, and those of the lowest frequencies, depend on the mesh.", "Tunnelling between branches is in the conductivity, and is left out of the shares of the heat and of the medians.", "An element's sites are numbered in the order in which the structure lists them.", "The heat capacity and the diffusivity too are the vibrations' alone.", "Wavevectors q are in the reciprocal axes of the conventional cell.", "The values leave out spin–orbit coupling.", "The remaining notes are on the crystal's structure and ground state.", "r²SCAN binds monovalent Cu in oxides too weakly against divalent Cu and the metal, by about 0.1 eV for each Cu atom in our test against measurement. So it makes Cu₂O unstable against CuO and Cu, though the real one is stable.", "r²SCAN+U can choose the wrong magnetic order, or give one to a crystal that really has none."], "caution": "The crystal's structure or ground state is in some doubt; see the notes after the results.", "values": {"conductivity_W_per_m_K": 4.0, "conductivity_by_axis_W_per_m_K": {"a": 4.4, "b": 4.0, "c": 4.2}, "principal_conductivities_W_per_m_K": [3.2, 4.2, 4.5], "isotopically_pure_conductivity_W_per_m_K": 4.0, "conductivity_in_100_nm_grains_W_per_m_K": 3.0, "conductivity_by_axis_within_one_100_nm_grain_W_per_m_K": {"a": 3.3, "b": 3.0, "c": 3.1}, "frequency_below_which_heat_is_carried_in_100_nm_grains_cm-1": {"50%": 84, "90%": 179}, "percent_of_heat_by_the_lowest_three_branches_in_100_nm_grains": 85, "lattice_thermal_diffusivity_mm2_per_s": 1.1, "isochoric_heat_capacity_MJ_per_m3_K": 3.65, "heat_carriers": {"median_free_path_nm": 21, "median_speed_km_per_s": 3.4, "median_lifetime_ps": 5.5, "percent_of_heat_capacity_that_carries_half_the_heat": 0.53}, "frequency_below_which_heat_is_carried_cm-1": {"50%": 68, "90%": 150}, "percent_of_heat_by_frequency_cm-1": {"0 to 50": 27, "50 to 75": 27, "75 to 100": 20, "100 to 125": 12, "125 to 150": 4, "150 to 175": 2, "175 to 200": 2, "200 to 225": 2, "over 225": 4}, "percent_of_heat_by_branch": {"1": 23, "2": 37, "3": 29, "4": 1, "5": 1, "6": 1, "7 to 30": 7}, "modes_that_carry_the_most_heat": [{"branch": 3, "at": "q = (0, 0, 1/9)", "equivalent_wavevectors": 2, "frequency_cm-1": 51, "speed_km_per_s": 6.4, "lifetime_ps": 21, "percent_of_heat": 3.8}, {"branch": 3, "at": "q = (1/11, 1/9, 0)", "equivalent_wavevectors": 2, "frequency_cm-1": 57, "speed_km_per_s": 6.8, "lifetime_ps": 16, "percent_of_heat": 3.4}, {"branch": 3, "at": "q = (1/11, 0, 0)", "equivalent_wavevectors": 2, "frequency_cm-1": 46, "speed_km_per_s": 6.4, "lifetime_ps": 15, "percent_of_heat": 2.5}, {"branch": 1, "at": "q = (1/11, 0, −1/9)", "equivalent_wavevectors": 2, "frequency_cm-1": 32, "speed_km_per_s": 3.5, "lifetime_ps": 47, "percent_of_heat": 2.5}, {"branch": 2, "at": "q = (1/11, 1/9, 1/9)", "equivalent_wavevectors": 2, "frequency_cm-1": 35, "speed_km_per_s": 3.7, "lifetime_ps": 40, "percent_of_heat": 2.5}, {"branch": 3, "at": "q = (0, 1/9, 1/9)", "equivalent_wavevectors": 2, "frequency_cm-1": 59, "speed_km_per_s": 6.6, "lifetime_ps": 12, "percent_of_heat": 2.4}, {"branch": 2, "at": "q = (0, 1/9, 0)", "equivalent_wavevectors": 2, "frequency_cm-1": 34, "speed_km_per_s": 3.6, "lifetime_ps": 30, "percent_of_heat": 1.6}, {"branch": 1, "at": "q = (1/11, 1/9, 1/9)", "equivalent_wavevectors": 2, "frequency_cm-1": 31, "speed_km_per_s": 3.4, "lifetime_ps": 30, "percent_of_heat": 1.5}], "heat_capacity_weighted_anharmonic_linewidth_percent_of_frequency": 3.8, "cubic_forces_at_classical_thermal_displacements_percent_of_harmonic": 21, "four_phonon_percent_of_heat_carrying_phonons_scattering": 11, "tunnelling_percent_of_conductivity": 11}, "structure": {"cell": {"a": 5.018, "b": 5.156, "c": 5.375, "alpha": 63.18, "beta": 89.52, "gamma": 61.64}, "sites": [["Cu", "1a", 0, 0, 0], ["Ni", "1a", 0.2069, 0.5831, 0.6081], ["Ni", "1a", 0.7246, 0.5607, 0.1343], ["Te", "1a", 0.5148, 0.9733, 0.5324], ["O", "1a", 0.1352, 0.08, 0.3154], ["O", "1a", 0.3012, 0.0914, 0.8074], ["O", "1a", 0.4399, 0.4219, 0.3402], ["O", "1a", 0.5932, 0.5196, 0.794], ["O", "1a", 0.7918, 0.803, 0.3159], ["O", "1a", 0.9039, 0.7929, 0.811]], "relaxed_in": "r²SCAN+U (U = 2.4 eV on Ni)", "starting_structure": "a calculated one from the Alexandria database"}, "ground_state": {"method": "r²SCAN+U", "program": "dft", "energy_above_hull_meV_per_atom": 31, "magnetic_order": "ferrimagnetic", "kind_of_order_is_decided_in_this_method": false}, "notes_on_the_results": {"notes": ["The direction of the lowest principal value lies 19° from the normal to a and c.", "The conductivity would be 11% higher without four-phonon scattering, and unchanged in the relaxation-time approximation.", "Our own correction for the longest sound waves, which phono3py's mesh samples poorly, gives 14% of the conductivity.", "The grains' walls are taken to scatter every phonon. The conductivity in grains includes 0.44 W/(m K) of tunnelling, which was calculated again with the walls' scattering added to the modes' widths. The values by axis within one grain include tunnelling.", "Tunnelling isn't calculated again for the mean values without four-phonon scattering and with one isotope of each element, but is held at 0.44 W/(m K).", "By the fitted force constants, the lowest optical mode at Γ is 144 cm⁻¹, with 52% of its kinetic energy on Cu and 34% on Ni (23% on Ni2 and 10% on Ni1); and the lowest mode of the waves that double the cell, at q = (0, 0, 1/2), is 88 cm⁻¹, with 44% of its kinetic energy on Te, 31% on Ni (22% on Ni1) and 23% on O. A mode can be low because its atoms are heavy, so these shares needn't show which atom is held most loosely.", "A separate calculation of its harmonic spectrum, by frozen waves, found no imaginary mode at its own wavevectors.", "The remaining notes are on the crystal's structure and ground state.", "The magnetic order is undecided, since the lowest states are too close to rank with confidence.", "The gap depends on the order: in r²SCAN+U and on the same k-points, another state, with opposed spins and no net moment, has a gap that is 0.12 eV wider.", "The crystal has moments on Cu, which has no U, and in our tests on such compounds the gap in r²SCAN+U was typically a third of HSE06's."]}, "run_times": {"this_property": ["Drawing of randomly displaced supercells: 3 s on 4 vCPUs (AMD EPYC).", "r²SCAN+U single point, 300 runs (spin-polarised): from 8 s (30 atoms, 18 k-points) to 1.7 min (50 atoms, 24 k-points) on 16 vCPUs, summing to 2.9 h.", "PBEsol+U single point, 4 runs (10 atoms, spin-polarised): from 9 s (48 k-points, light settings) to 22 s (80 k-points) on 4 vCPUs, summing to 58 s.", "PBEsol+U single point (10 atoms, 392 k-points, spin-polarised): 20 s on 16 vCPUs (AMD EPYC).", "PBEsol+U search for the lowest filling of the orbitals, 2 runs (10 atoms, 3×3×3 k-mesh, spin-polarised, light settings): 11 to 16 s each on 4 vCPUs (Intel Xeon).", "PBEsol+U relaxation (10 atoms, 80 k-points, spin-polarised, 6 steps): 15 s on 16 vCPUs (AMD EPYC).", "PBEsol+U single point with band energies, 3 runs (10 atoms, 392 k-points, spin-polarised): from 17 s (bands at 15 k-points) to 30 s (bands at 263 k-points) on 16 vCPUs (AMD EPYC), summing to 70 s.", "PBEsol+U DFPT permittivity and Born charges with their ground state (10 atoms, 6×6×6 k-mesh, further k-points of its own for the field's response, spin-polarised): 2.7 min on 16 vCPUs (Intel Xeon).", "phono3py and FourPhonon, phonon Boltzmann transport with three-phonon scattering and randomly sampled four-phonon processes, after a fit of force constants to given forces (10 atoms, 891 three-phonon q-points): 17 min on 16 vCPUs (AMD EPYC).", "Together these used 53 vCPU-hours."]}}